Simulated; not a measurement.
{"formula": "ErGa2", "space_group": "P6/mmm", "property": "optical response and colour of a metal", "method": {"name": "r²SCAN", "program": "our DFT code", "known_error": "In our tests on 21 metals, its reflectance near 633 nm missed the measured one by 4 percentage points in the median, but by 19 to 28 in copper, TiN and AuAl₂, and in an earlier test by 38 in VN."}, "notes": ["The spectrum is that of independent particles, without local fields or spin–orbit coupling. The free electrons' damping isn't calculated, but taken as 0.1 eV. The transitions between bands are smeared by 0.1 eV, and their lifetimes, which would smooth peaks and dips, are left out.", "A reflectance is a flat surface's at normal incidence, and the colour is that of its mirror reflection in daylight. They and ε are means over polarisations. The film is free-standing and has that mean ε, and the sunlight is AM1.5G. The sphere is far smaller than the wavelength, and a value for a range is a mean over photon energy. The dip is the lowest clear local minimum from 390 to 750 nm, and its place is only rough.", "The 4f electrons of Er are held in the core, so every transition from or to them is missing.", "The lowest plasmon is taken as the first energy at which ε₁ rises through zero with an ε₂ under 2, or under 5 if that zero is sharp. The strongest peak of energy loss can lie far higher. Over 8 eV ε₁ often grazes zero, so the plasmon can be many eV wide, and another zero could have counted. Its energy hasn't been tested against measurement.", "The remaining notes are on the crystal's structure and ground state.", "Er is calculated as trivalent, with its 4f electrons held in the core, so their moment and levels are left out. Its PAW file is pslibrary's, regenerated with an added f projector that was set by agreement with VASP."], "caution": "The crystal's structure or ground state is in some doubt; see the notes after the results.", "structure": {"cell": {"a": 4.152, "c": 4.053}, "sites": [["Er", "1a", 0, 0, 0], ["Ga", "2d", "1/3", "2/3", 0.5]], "relaxed_in": "r²SCAN", "starting_structure": "a measured one from the Crystallography Open Database"}, "values": {"unscreened_plasma_energy_of_free_electrons_eV": 5.02, "least_unscreened_plasma_energy_over_polarisations_eV": 4.39, "polarisation_of_plasmon_and_onset": "across c", "lowest_plasmon_eV": 14.37, "interband_onset_eV": null, "reflectance_percent": {"450 nm": 43, "550 nm": 48, "633 nm": 53, "650 nm": 54}, "permittivity_at_633_nm": {"ε1": 5.8, "ε2": 17}, "dip_in_reflectance": {"wavelength_nm": 450, "reflectance_percent": 43}, "interband_ε2": {"0.5 eV": 10, "0.75 eV": 8.6, "1 eV": 6.9, "1.25 eV": 8.9, "1.5 eV": 14, "2 eV": 17, "3 eV": 14, "5 eV": 9.8}, "colour_CIELAB": {"L*": 75, "a*": 2, "b*": 5, "C*": 6}, "sunlight_absorbed_by_an_opaque_piece_percent": 49, "daylight_through_a_10_nm_film_percent": 26, "width_of_hyperbolic_range_eV": 0.0, "absorption_of_a_small_sphere_in_water_um2_per_um3": {"400 to 700 nm": 13, "700 to 1350 nm": 7.5}, "mean_interband_ε2_from_800_to_2500_nm": 9.3}, "ground_state": {"method": "r²SCAN", "program": "our DFT code", "energy_above_hull_meV_per_atom": 0, "magnetic_order_without_4f_moments": "none"}, "notes_on_the_results": {"notes": ["The free electrons' plasma energy is 5.02 eV (5.3 across c and 4.4 along c). The plasmon is given for light polarised across c, where the crystal conducts best. That polarisation's ε₁ first rises through zero at 1.08 eV, but with an ε₂ of 8.4 that is too damped to count as a plasmon. The lowest zero that is sharp, or has little loss, is the plasmon at 14.37 eV.", "Up to 8 eV, the mean ε₂ of the transitions between bands has local peaks of 22 at 1.8 eV and 18 at 3.7 eV. For light polarised across c, the ε₂ of the transitions between bands is already over 1 at 0.3 eV, the lowest energy that is looked at, so no onset is given. A clear window, in which it stays under 1 just above the plasmon, is looked for only where the plasmon lies under 5 eV.", "At 633 nm, by axis, ε is −3.1 + 18i across c and 23 + 14i along c. Depending on the polarisation, it reflects 56% across c and 48% along c, a contrast of 8 points.", "Between 0.5 and 5 eV, a small sphere of it in water absorbs with its most prominent peak at 1.05 eV, where its cross-section for each volume is 12 μm² per μm³ and ε is −1.7 + 8.4i for the polarisation that absorbs most. By 5 eV that cross-section has risen further, to 51. The sphere's plasmon needs ε₁ near −3.5 and a small ε₂.", "From 5.80 eV to 6.54 eV, ε₁ is negative for one polarisation and positive for another, and that is the widest of several such stretches. But to count as hyperbolic it has to be larger in size than ε₂ in both, and no such range is 0.05 eV wide. Within that stretch it comes nearest at 6.08 eV, where ε is −5.2 + 6.4i across c and 0.64 + 7.2i along c.", "The remaining notes are on the crystal's structure and ground state.", "Learned potentials relaxed some other structures of this formula and put them higher, and DFT didn't calculate them, so one may still be lower."]}, "run_times": {"this_property": ["Our DFT code, r²SCAN single point with independent-particle optics (3 atoms, 11×11×11 k-mesh, 24 empty bands): 5.3 min on 4 vCPUs (AMD EPYC)."]}}